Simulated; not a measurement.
{"formula": "Mg8Au2In", "space_group": "Imm2", "property": "orbital make-up of the electronic states", "method": {"name": "r²SCAN, with Löwdin's projections of the states", "program": "our DFT code", "known_error": "In our tests on 61 crystals, our DFT code and VASP agreed within 0.05 eV on a centre and 1 point on a share nine times in ten, but another choice of orbitals often changes a share by 10 to 60% of itself, and typically moves a centre by 0.1 eV, or by 0.3 for an early metal's d and 0.7 for a metal's p."}, "notes": ["Our DFT code projects the states on free atoms' orbitals, made orthogonal by Löwdin's method, and our own script averages over energy, so counts and shares are approximate.", "A shell's centre is the mean energy of the middle 80% of its filled states, over all its element's atoms, and its marks are the means around their 10% and 90% points. Its count includes its share of the bonds, so a formally empty shell has one too.", "Energies are from the Fermi level, and states are counted down to −12 eV, or −17 for In 5s and In 5p. A shell may have gaps between its marks, so its centre is a mean and needn't be a level. Weight in a distant band can pull a mark far out, and the centre too.", "Densities of states are of both spins, and are converged to about 5%, except beside narrow peaks and in dips. Those at the Fermi level are averaged over about 0.1 eV, so beside a steep edge they take in its tail.", "These states are calculated without spin–orbit coupling, which would split Au 5d and In 5p."], "caution": "Some of these results are doubtful; see the notes after them.", "structure": {"cell": {"a": 4.701, "b": 14.289, "c": 6.738}, "sites": [["Mg", "2a", 0, 0, 0], ["Mg", "2b", 0, 0.5, 0.2166], ["Mg", "4d", 0, 0.1673, 0.6819], ["Mg", "4d", 0, 0.2049, 0.1349], ["Mg", "4d", 0, 0.3858, 0.8278], ["Au", "4d", 0, 0.3382, 0.4336], ["In", "2a", 0, 0, 0.4298]], "relaxed_in": "r²SCAN", "starting_structure": "a calculated one from the Alexandria database"}, "values": {"filled_shells": {"Au 5d": {"electrons_per_atom": 9.8, "centre_eV": -5.22, "lower_mark_eV": -5.6, "upper_mark_eV": -4.7}, "In 5s": {"electrons_per_atom": 1.7, "centre_eV": -6.08, "lower_mark_eV": -8.0, "upper_mark_eV": -2.3}, "In 5p": {"electrons_per_atom": 4.0, "centre_eV": -2.55, "lower_mark_eV": -5.2, "upper_mark_eV": -0.7}}, "states_at_the_fermi_level_per_eV_per_atom": 0.3, "mean_states_per_eV_per_atom_in_ranges_from_the_fermi_level": {"−1.5 to 0 eV": 0.33, "−0.3 to 0 eV": 0.3, "0 to 0.3 eV": 0.31, "0 to 1.5 eV": 0.32}, "shares_at_the_fermi_level_percent": {"In 5p": 16, "Au 5d": 2, "In 5s": 1, "the rest": 81}, "states_at_the_fermi_level_per_eV_per_atom_of_its_element": {"Au 5d": 0.03, "In 5s": 0.044, "In 5p": 0.52}}, "ground_state": {"method": "r²SCAN", "program": "our DFT code", "energy_above_hull_meV_per_atom": 46, "magnetic_order": "none"}, "notes_on_the_results": {"notes": ["Within 1.5 eV of the Fermi level the density of states, per eV and atom and averaged over about 0.1 eV, is highest (0.41) at −1.35 eV. Within 1.5 eV of the Fermi level it is lowest (0.28) at +0.40 eV.", "The rest of the states lies in shells that aren't named, such as most elements' outer s, or in no orbital, as between the atoms. At the Fermi level it is so large that the named shells are a poor description. Most metals' empty p shells aren't projected on, so their neighbours' counts and shares take in part of that weight.", "The remaining notes are on the crystal's structure and ground state.", "The crystal's relaxation began in space group C2 with 11 atoms in the primitive cell, and ended within 0.03 Å of the higher symmetry of space group Imm2."]}, "run_times": {"this_property": ["Our DFT code, r²SCAN single point with density of states (11 atoms, 288 k-points, 1,815-point k-mesh for the density of states): 76 s on 16 vCPUs (AMD EPYC)."]}}